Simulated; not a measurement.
{"subject": "Diffusion of Pd along the Σ3 (112)[1-10] symmetric tilt boundary of Cu (fcc)", "series": ["Solutes and the host's own atoms diffusing along the Σ3 (112)[1-10] symmetric tilt boundary of Cu (fcc), in which the moving element changes", "Diffusion of Pd along grain boundaries of Cu (fcc), in which the boundary changes", "Diffusion of Pd along the Σ3 (112)[1-10] symmetric tilt boundary of metals, in which the host changes"], "method": "Plane-wave PAW r²SCAN, at a cutoff of 450 eV, with no spin–orbit coupling, zero-point energy, tunnelling or entropy. The periodic cell has 232 sites and one defect, 8.0 Å from its images. Its size is fixed, as are the atoms at its second boundary, 21.3 Å away. The perfect crystal's cell has 108 sites, and meshes that are about as dense. A learned potential proposed the defect's forms and the hops between them, some of several atoms at once, within about 4.5 Å of the boundary. An optimiser of ours then relaxed on r²SCAN's forces the forms that might be lowest, and the forms and saddles of the lowest routes, aiming at 0.03 eV/Å, on 6 k-points and with a Gaussian smearing of 0.25 eV. Those runs had no spin. It passed by those of the host's hops that the potential, corrected by the case's DFT results, put about 0.3 eV or more under their route's top. Hops in which atoms pass from site to site in a ring round the cell were left out. Each relaxed hop was traced from end to end, in steps that move no atom by more than about 1 Å, so a short one may have no points but its ends and its top. No frequencies were calculated. Each energy is a single point on 21 k-points, with a search for lower electronic states, extrapolated from a smearing of 0.15 eV. There the program solves a few k-points and interpolates to the rest, and the search's trials take a coarser mesh. The other methods are such single points on r²SCAN's deciding structures, on 21 k-points, scaled to their own volume of Cu: PBEsol (360 eV, lengths × 0.9964) and RPBE (360 eV, lengths × 1.0269). Lengths, charges and moments are r²SCAN's. A route is a chain of hops that carries Pd on without end, at least partly along the named direction, and its migration barrier is its highest point over that defect's lowest form. A guest and its vacancy or extra atom travel together, within about half the cell's width, so routes on which they part are left out. Each activation energy counts from the lowest state in its own cell, so where the boundary binds the mover it can have a higher one than the crystal and still carry more. An activation energy adds the cost of forming that defect from the lowest state of Pd in the same cell, with the host's atoms taken from or given to the perfect crystal.", "known_errors": "In random cases without a gap, a second search, twice as hard and on another potential, changed the easiest direction's value by 0.03 eV on average (2% of the mean value), and by over 0.1 eV in 4 of 32, and the other direction's by 0.02 eV on average (1% of the mean value), and by over 0.1 eV in 3 of 32. In tests, mostly of metals' grain boundaries, a new search in a cell of about twice the area changed the easiest direction's value by 0.15 eV on average (8% of the mean value), and by over 0.1 eV in 7 of 12, and the other direction's by 0.13 eV on average (6% of the mean value), and by over 0.1 eV in 3 of 11. One ordered boundary or interface at 0 K isn't a real one, which is more disordered and has many routes.", "lab_check": "This sort missed its lab check, of activation energies in metals. Differences between guests in one metal were off by 0.41 eV, or 148% of their measured size. Differences between metals' self-diffusion were off by 0.50 eV, or 54% of their measured size. Most guests' measurements are of the triple product, which includes segregation, and were compared with the route's top over the guest in the perfect crystal. The median of three of our higher-energy boundaries stood for a polycrystal. Each was taken in its easiest direction, though a real polycrystal needs the harder ones too.", "clean_boundary": {"method": "r²SCAN", "crystal": "fcc", "sigma": 3, "disorientation_deg": 60.0, "energy_J_m2": 0.657, "excess_volume_A": 0.1, "work_of_separation_J_m2": 2.94, "roomiest_hole_radius_A": 1.91, "roomiest_hole_radius_in_the_bulk_A": 1.79, "repeat_in_coincidence_cells": 1, "found_by": "A search of 1,000 trials on interatomic potentials, ranked by the learned PET-MAD, varied the grains' slide, the boundary's number of atoms and its repeat, at the crystal's composition. r²SCAN relaxed the lowest candidates, and this is the lowest of those that ended soundly, or the simplest that ties with it."}, "doubts": ["Some of these results are doubtful; see the notes after them."], "in_the_perfect_crystal": [{"defect": "Pd on a site", "searched": {"PET-MAD": {"starts": 5, "forms": 1}, "r²SCAN": {"forms": 1}}, "forms": [{"form": "A", "Pd": {"neighbours_A": {"Cu": [2.57, 2.57, 2.57, 2.57, 2.57, 2.57, 2.57, 2.57, 2.57, 2.57, 2.57, 2.58]}, "next_atom_beyond_those_A": 3.57, "Voronoi_volume_A3": 12.0, "from_the_nearest_Cu_site_A": 0.0, "Bader_charge_e": -0.41}, "over_the_lowest_form_eV": {"r²SCAN": 0.0}}], "lowest_form_over_the_lowest_state_of_Pd_here_eV": {"r²SCAN": 0.0, "PBEsol": 0.0, "RPBE": 0.0}}, {"defect": "Pd in place of Cu, with one Cu vacancy", "searched": {"PET-MAD": {"starts": 20, "forms": 6, "paths": 8}, "r²SCAN": {"forms": 6, "paths": 2}}, "forms": [{"form": "A", "Pd": {"neighbours_A": {"Cu": [2.53, 2.53, 2.54, 2.54, 2.56, 2.57, 2.6, 2.6, 2.6, 2.6, 2.62]}, "next_atom_beyond_those_A": 3.48, "Voronoi_volume_A3": 13.0, "from_the_nearest_Cu_site_A": 0.09, "Bader_charge_e": -0.39}, "emptiest_Cu_site_before_it_was_emptied": {"neighbours_A": {"Cu": [2.53, 2.53, 2.53, 2.53, 2.53, 2.53, 2.53, 2.53, 2.53, 2.53, 2.53, 2.53]}, "next_atom_beyond_those_A": 3.58, "Voronoi_volume_A3": 11.4}, "nearest_atom_to_that_site_now_A": 2.44, "Pd_to_that_A": 2.44, "over_the_lowest_form_eV": {"r²SCAN": 0.0}}, {"form": "B", "Pd": {"neighbours_A": {"Cu": [2.57, 2.57, 2.57, 2.57, 2.57, 2.57, 2.57, 2.58, 2.58, 2.58, 2.58, 2.58]}, "next_atom_beyond_those_A": 3.57, "Voronoi_volume_A3": 12.1, "from_the_nearest_Cu_site_A": 0.01, "Bader_charge_e": -0.41}, "emptiest_Cu_site_before_it_was_emptied": {"neighbours_A": {"Cu": [2.53, 2.53, 2.53, 2.53, 2.53, 2.53, 2.53, 2.53, 2.53, 2.53, 2.53, 2.53]}, "next_atom_beyond_those_A": 3.58, "Voronoi_volume_A3": 11.4}, "nearest_atom_to_that_site_now_A": 2.48, "Pd_to_that_A": 6.68, "over_the_lowest_form_eV": {"r²SCAN": 0.02}}, {"form": "C", "Pd": {"neighbours_A": {"Cu": [2.56, 2.56, 2.56, 2.56, 2.57, 2.57, 2.57, 2.57, 2.57, 2.57, 2.57, 2.57]}, "next_atom_beyond_those_A": 3.57, "Voronoi_volume_A3": 12.0, "from_the_nearest_Cu_site_A": 0.01, "Bader_charge_e": -0.43}, "emptiest_Cu_site_before_it_was_emptied": {"neighbours_A": {"Cu": [2.53, 2.53, 2.53, 2.53, 2.53, 2.53, 2.53, 2.53, 2.53, 2.53, 2.53, 2.53]}, "next_atom_beyond_those_A": 3.58, "Voronoi_volume_A3": 11.4}, "nearest_atom_to_that_site_now_A": 2.5, "Pd_to_that_A": 3.57, "over_the_lowest_form_eV": {"r²SCAN": 0.04}}], "lowest_form_over_the_lowest_state_of_Pd_here_eV": {"r²SCAN": 1.12, "PBEsol": 1.23, "RPBE": 0.98}, "main_hops": [{"hop": 1, "between_forms": ["A", "A"], "atoms_that_move_A": [["Pd", 2.36]], "Pd_at_the_top": {"neighbours_A": {"Cu": [2.42, 2.42, 2.42, 2.42, 2.74, 2.74, 2.74, 2.74]}, "next_atom_beyond_those_A": 3.29, "Voronoi_volume_A3": 15.0, "Bader_charge_e": -0.29}, "top_over_its_two_ends_eV": {"r²SCAN": [0.95, 0.95]}, "top_over_the_lowest_form_eV": {"r²SCAN": 0.95}}], "lowest_route_in_any_direction": {"hops_in_a_repeat": 5, "repeat_A": 2.53, "highest_hop": 1, "migration_barrier_eV": {"r²SCAN": 0.95, "PBEsol": 0.98, "RPBE": 0.84}}}, {"defect": "Pd as an interstitial, or on a site beside an interstitial Cu atom", "not_calculated": "The learned potential put this defect's forms, and any routes that it found, over 1 eV above another's."}], "at_the_boundary": [{"defect": "Pd on a site", "searched": {"PET-MAD": {"starts": 28, "forms": 12}, "r²SCAN": {"forms": 5}}, "forms": [{"form": "A", "Pd": {"height_A": 3.21, "neighbours_A": {"Cu": [2.51, 2.52, 2.53, 2.57, 2.57, 2.59, 2.59, 2.7, 2.71, 2.74, 2.75, 2.82, 2.87]}, "next_atom_beyond_those_A": 3.51, "Voronoi_volume_A3": 12.7, "from_the_nearest_Cu_site_A": 0.04, "Bader_charge_e": -0.37}, "over_the_lowest_form_eV": {"r²SCAN": 0.0}}, {"form": "B", "Pd": {"height_A": 0.93, "neighbours_A": {"Cu": [2.51, 2.52, 2.52, 2.57, 2.57, 2.57, 2.57, 2.64, 2.76, 2.76, 2.86, 2.86, 3.01]}, "next_atom_beyond_those_A": 3.48, "Voronoi_volume_A3": 12.9, "from_the_nearest_Cu_site_A": 0.1, "Bader_charge_e": -0.36}, "over_the_lowest_form_eV": {"r²SCAN": 0.01}}, {"form": "C", "Pd": {"height_A": 3.83, "neighbours_A": {"Cu": [2.51, 2.54, 2.54, 2.57, 2.57, 2.6, 2.6, 2.62, 2.62, 2.62, 2.66, 2.67]}, "next_atom_beyond_those_A": 3.42, "Voronoi_volume_A3": 12.3, "from_the_nearest_Cu_site_A": 0.04, "Bader_charge_e": -0.4}, "over_the_lowest_form_eV": {"r²SCAN": 0.08}}], "lowest_form_over_the_lowest_state_of_Pd_here_eV": {"r²SCAN": 0.0, "PBEsol": 0.0, "RPBE": 0.0}}, {"defect": "Pd in place of Cu, with one Cu vacancy", "searched": {"PET-MAD": {"starts": 272, "forms": 248, "paths": 385}, "r²SCAN": {"forms": 26, "paths": 18, "further_tops_looked_at": 11}}, "forms": [{"form": "A", "Pd": {"height_A": 3.18, "neighbours_A": {"Cu": [2.49, 2.51, 2.58, 2.62, 2.62, 2.67, 2.68, 2.7, 2.71, 2.71, 2.72, 2.76]}, "next_atom_beyond_those_A": 3.51, "Voronoi_volume_A3": 13.6, "from_the_nearest_Cu_site_A": 0.17, "Bader_charge_e": -0.36}, "emptiest_Cu_site_before_it_was_emptied": {"height_A": 2.96, "neighbours_A": {"Cu": [2.42, 2.42, 2.43, 2.43, 2.46, 2.46, 2.48, 2.5, 2.5, 2.53, 2.53]}, "next_atom_beyond_those_A": 3.19, "Voronoi_volume_A3": 11.0}, "nearest_atom_to_that_site_now_A": 2.28, "Pd_to_that_A": 2.29, "over_the_lowest_form_eV": {"r²SCAN": 0.0}}, {"form": "B", "Pd": {"height_A": 3.2, "neighbours_A": {"Cu": [2.52, 2.53, 2.54, 2.57, 2.58, 2.6, 2.6, 2.69, 2.69, 2.72, 2.73, 2.83, 2.84]}, "next_atom_beyond_those_A": 3.48, "Voronoi_volume_A3": 12.7, "from_the_nearest_Cu_site_A": 0.06, "Bader_charge_e": -0.37}, "emptiest_Cu_site_before_it_was_emptied": {"height_A": 2.96, "neighbours_A": {"Cu": [2.42, 2.42, 2.43, 2.43, 2.46, 2.46, 2.48, 2.5, 2.5, 2.53, 2.53]}, "next_atom_beyond_those_A": 3.19, "Voronoi_volume_A3": 11.0}, "nearest_atom_to_that_site_now_A": 2.3, "Pd_to_that_A": 4.31, "over_the_lowest_form_eV": {"r²SCAN": 0.05}}, {"form": "C", "Pd": {"height_A": 1.44, "neighbours_A": {"Cu": [2.5, 2.53, 2.59, 2.61, 2.62, 2.65, 2.69, 2.69, 2.73, 2.74, 2.8, 2.8]}, "next_atom_beyond_those_A": 3.27, "Voronoi_volume_A3": 13.9, "from_the_nearest_Cu_site_A": 0.28, "Bader_charge_e": -0.37}, "emptiest_Cu_site_before_it_was_emptied": {"height_A": 1.11, "neighbours_A": {"Cu": [2.45, 2.45, 2.47, 2.47, 2.48, 2.51, 2.51, 2.53, 2.53, 2.56, 2.56]}, "next_atom_beyond_those_A": 3.45, "Voronoi_volume_A3": 11.6}, "nearest_atom_to_that_site_now_A": 2.26, "Pd_to_that_A": 2.26, "over_the_lowest_form_eV": {"r²SCAN": 0.19}}, {"form": "D", "Pd": {"height_A": 1.5, "neighbours_A": {"Cu": [2.56, 2.56, 2.57, 2.57, 2.58, 2.58, 2.61, 2.67, 2.67, 2.69, 2.73, 2.77]}, "next_atom_beyond_those_A": 3.56, "Voronoi_volume_A3": 13.2, "from_the_nearest_Cu_site_A": 0.06, "Bader_charge_e": -0.4}, "emptiest_Cu_site_before_it_was_emptied": {"height_A": 0.14, "neighbours_A": {"Cu": [2.41, 2.44, 2.49, 2.49, 2.53, 2.53, 2.54, 2.54, 2.55, 2.55, 2.56]}, "next_atom_beyond_those_A": 3.46, "Voronoi_volume_A3": 11.7}, "nearest_atom_to_that_site_now_A": 2.3, "Pd_to_that_A": 2.51, "over_the_lowest_form_eV": {"r²SCAN": 0.23}}, {"form": "E", "Pd": {"height_A": 1.56, "neighbours_A": {"Cu": [2.54, 2.55, 2.56, 2.57, 2.58, 2.61, 2.61, 2.61, 2.65, 2.66, 2.68, 2.77]}, "next_atom_beyond_those_A": 3.58, "Voronoi_volume_A3": 13.0, "from_the_nearest_Cu_site_A": 0.05, "Bader_charge_e": -0.4}, "emptiest_Cu_site_before_it_was_emptied": {"height_A": 0.87, "neighbours_A": {"Cu": [2.44, 2.45, 2.45, 2.5, 2.5, 2.53, 2.53, 2.56, 2.71, 2.71, 2.79, 2.79]}, "next_atom_beyond_those_A": 3.19, "Voronoi_volume_A3": 12.0}, "nearest_atom_to_that_site_now_A": 2.33, "Pd_to_that_A": 2.81, "over_the_lowest_form_eV": {"r²SCAN": 0.34}}, {"form": "F", "Pd": {"height_A": 0.14, "neighbours_A": {"Cu": [2.48, 2.5, 2.53, 2.53, 2.55, 2.6, 2.62, 2.64, 2.65, 2.65]}, "next_atom_beyond_those_A": 3.24, "Voronoi_volume_A3": 13.6, "from_the_nearest_Cu_site_A": 0.16, "Bader_charge_e": -0.36}, "emptiest_Cu_site_before_it_was_emptied": {"height_A": 0.14, "neighbours_A": {"Cu": [2.41, 2.44, 2.49, 2.49, 2.53, 2.53, 2.54, 2.54, 2.55, 2.55, 2.56]}, "next_atom_beyond_those_A": 3.46, "Voronoi_volume_A3": 11.7}, "nearest_atom_to_that_site_now_A": 2.24, "Pd_to_that_A": 2.37, "over_the_lowest_form_eV": {"r²SCAN": 0.37}}, {"form": "G", "Pd": {"height_A": 0.15, "neighbours_A": {"Cu": [2.47, 2.53, 2.55, 2.57, 2.57, 2.57, 2.58, 2.58, 2.58, 2.59, 2.61]}, "next_atom_beyond_those_A": 3.43, "Voronoi_volume_A3": 12.4, "from_the_nearest_Cu_site_A": 0.05, "Bader_charge_e": -0.41}, "emptiest_Cu_site_before_it_was_emptied": {"height_A": 2.53, "neighbours_A": {"Cu": [2.41, 2.46, 2.48, 2.5, 2.5, 2.53, 2.53, 2.53, 2.53, 2.58, 2.58]}, "next_atom_beyond_those_A": 3.49, "Voronoi_volume_A3": 11.7}, "nearest_atom_to_that_site_now_A": 2.23, "Pd_to_that_A": 3.49, "over_the_lowest_form_eV": {"r²SCAN": 0.45}}, {"form": "H", "Pd": {"height_A": 0.22, "neighbours_A": {"Cu": [2.48, 2.54, 2.55, 2.57, 2.59, 2.61, 2.63, 2.64, 2.64, 2.73]}, "next_atom_beyond_those_A": 3.24, "Voronoi_volume_A3": 14.4, "from_the_nearest_Cu_site_A": 0.32, "Bader_charge_e": -0.34}, "emptiest_Cu_site_before_it_was_emptied": {"height_A": 1.56, "neighbours_A": {"Cu": [2.51, 2.51, 2.53, 2.53, 2.55, 2.55, 2.58, 2.58, 2.63, 2.63, 2.68, 2.79, 2.79]}, "next_atom_beyond_those_A": 3.61, "Voronoi_volume_A3": 12.1}, "nearest_atom_to_that_site_now_A": 2.26, "Pd_to_that_A": 2.26, "over_the_lowest_form_eV": {"r²SCAN": 0.57}}], "lowest_form_over_the_lowest_state_of_Pd_here_eV": {"r²SCAN": 0.71, "PBEsol": 0.79, "RPBE": 0.63}, "main_hops": [{"hop": 1, "between_forms": ["F", "F"], "atoms_that_move_A": [["Pd", 2.22]], "Pd_at_the_top": {"height_A": 0.31, "neighbours_A": {"Cu": [2.43, 2.45, 2.48, 2.54, 2.55, 2.66, 2.67, 2.68, 2.69]}, "next_atom_beyond_those_A": 3.35, "Voronoi_volume_A3": 14.5, "Bader_charge_e": -0.33}, "top_over_its_two_ends_eV": {"r²SCAN": [0.2, 0.2]}, "top_over_the_lowest_form_eV": {"r²SCAN": 0.58}}, {"hop": 2, "between_forms": ["G", "one that isn't listed"], "atoms_that_move_A": [["Cu", 2.38]], "Cu_at_the_top": {"height_A": 2.45, "neighbours_A": {"Cu": [2.36, 2.4, 2.42, 2.52, 2.54, 2.72, 2.81, 2.85], "Pd": [2.48]}, "next_atom_beyond_those_A": 2.98, "Voronoi_volume_A3": 13.8, "Bader_charge_e": 0.09}, "top_over_the_lowest_form_eV": {"r²SCAN": 0.6}}, {"hop": 3, "between_forms": ["G", "F"], "atoms_that_move_A": [["Cu", 2.08]], "Cu_at_the_top": {"height_A": 1.37, "neighbours_A": {"Cu": [2.37, 2.45, 2.49, 2.66, 2.75, 2.76, 2.83, 2.94, 3.01], "Pd": [2.8]}, "next_atom_beyond_those_A": 3.04, "Voronoi_volume_A3": 15.0, "Bader_charge_e": 0.15}, "top_over_its_two_ends_eV": {"r²SCAN": [0.19, 0.26]}, "top_over_the_lowest_form_eV": {"r²SCAN": 0.64}}, {"hop": 4, "between_forms": ["H", "D"], "atoms_that_move_A": [["Pd", 2.22]], "Pd_at_the_top": {"height_A": 0.64, "neighbours_A": {"Cu": [2.43, 2.5, 2.52, 2.54, 2.63, 2.8, 2.8, 2.86, 3.03]}, "next_atom_beyond_those_A": 3.19, "Voronoi_volume_A3": 15.6, "Bader_charge_e": -0.28}, "top_over_its_two_ends_eV": {"r²SCAN": [0.33, 0.67]}, "top_over_the_lowest_form_eV": {"r²SCAN": 0.9}}, {"hop": 5, "between_forms": ["one that isn't listed", "one that isn't listed"], "atoms_that_move_A": [["Cu", 2.21]], "Cu_at_the_top": {"height_A": 1.07, "neighbours_A": {"Cu": [2.28, 2.34, 2.42, 2.42, 2.52, 2.61, 2.74]}, "next_atom_beyond_those_A": 2.99, "Voronoi_volume_A3": 14.2, "Bader_charge_e": 0.07}, "top_over_the_lowest_form_eV": {"r²SCAN": 0.91}}, {"hop": 6, "between_forms": ["one that isn't listed", "one that isn't listed"], "atoms_that_move_A": [["Cu", 2.47]], "Cu_at_the_top": {"height_A": 0.62, "neighbours_A": {"Cu": [2.37, 2.43, 2.44, 2.49, 2.72, 2.74, 2.74], "Pd": [2.71]}, "next_atom_beyond_those_A": 3.13, "Voronoi_volume_A3": 15.2, "Bader_charge_e": 0.12}, "top_over_the_lowest_form_eV": {"r²SCAN": 0.98}}, {"hop": 7, "between_forms": ["C", "E"], "atoms_that_move_A": [["Cu", 2.61]], "Cu_at_the_top": {"height_A": 0.32, "neighbours_A": {"Cu": [2.31, 2.35, 2.37, 2.59, 2.73, 2.78, 2.87, 2.88], "Pd": [2.43]}, "next_atom_beyond_those_A": 3.16, "Voronoi_volume_A3": 14.5, "Bader_charge_e": 0.1}, "top_over_its_two_ends_eV": {"r²SCAN": [0.83, 0.67]}, "top_over_the_lowest_form_eV": {"r²SCAN": 1.01}}], "lowest_route_along_[1-10]": {"hops_in_a_repeat": 5, "repeat_A": {"[1-10]": 2.53, "[11-1]": 0.0}, "highest_hop": 3, "migration_barrier_eV": {"r²SCAN": 0.64, "PBEsol": 0.66, "RPBE": 0.52}}, "lowest_route_along_[11-1]": {"hops_in_a_repeat": 22, "repeat_A": {"[1-10]": 0.0, "[11-1]": 6.19}, "highest_hop": 7, "migration_barrier_eV": {"r²SCAN": 1.01, "PBEsol": 1.06, "RPBE": 0.83}}}, {"defect": "Pd as an interstitial, or on a site beside an interstitial Cu atom", "searched": {"PET-MAD": {"starts": 193, "forms": 67, "paths": 848}, "r²SCAN": {"forms": 20, "paths": 10, "further_tops_looked_at": 26}}, "forms": [{"form": "A", "Pd": {"height_A": 2.07, "neighbours_A": {"Cu": [2.53, 2.53, 2.55, 2.56, 2.58, 2.6, 2.61, 2.61, 2.86, 2.89, 2.98, 3.02, 3.1]}, "next_atom_beyond_those_A": 3.41, "Voronoi_volume_A3": 13.7, "from_the_nearest_Cu_site_A": 0.65, "Bader_charge_e": -0.32}, "Cu_atom_farthest_off_a_site": {"height_A": 1.09, "neighbours_A": {"Cu": [2.21, 2.22, 2.32, 2.34, 2.37, 2.47, 2.47, 2.51, 2.66, 2.78]}, "next_atom_beyond_those_A": 3.36, "Voronoi_volume_A3": 10.7, "from_the_nearest_Cu_site_A": 1.6}, "Pd_to_that_A": 3.62, "host_atoms_well_off_their_sites": 6, "over_the_lowest_form_eV": {"r²SCAN": 0.0}}, {"form": "B", "Pd": {"height_A": 2.36, "neighbours_A": {"Cu": [2.56, 2.56, 2.57, 2.59, 2.59, 2.62, 2.64, 2.65, 2.65, 2.69, 2.74, 2.76]}, "next_atom_beyond_those_A": 3.46, "Voronoi_volume_A3": 13.3, "from_the_nearest_Cu_site_A": 1.33, "Bader_charge_e": -0.34}, "Cu_atom_farthest_off_a_site": {"height_A": 0.4, "neighbours_A": {"Cu": [2.21, 2.3, 2.4, 2.42, 2.43, 2.45, 2.49, 2.51, 2.61, 2.78]}, "next_atom_beyond_those_A": 3.07, "Voronoi_volume_A3": 11.2, "from_the_nearest_Cu_site_A": 1.38}, "Pd_to_that_A": 4.02, "host_atoms_well_off_their_sites": 7, "over_the_lowest_form_eV": {"r²SCAN": 0.01}}, {"form": "C", "Pd": {"height_A": 1.0, "neighbours_A": {"Cu": [2.56, 2.56, 2.57, 2.58, 2.59, 2.61, 2.64, 2.65, 2.65, 2.67, 2.75, 2.77]}, "next_atom_beyond_those_A": 3.47, "Voronoi_volume_A3": 13.2, "from_the_nearest_Cu_site_A": 0.49, "Bader_charge_e": -0.34}, "Cu_atom_farthest_off_a_site": {"height_A": 1.06, "neighbours_A": {"Cu": [2.21, 2.22, 2.34, 2.35, 2.37, 2.46, 2.5, 2.6], "Pd": [2.56]}, "next_atom_beyond_those_A": 2.88, "Voronoi_volume_A3": 10.9, "from_the_nearest_Cu_site_A": 1.52}, "Pd_to_that_A": 2.56, "host_atoms_well_off_their_sites": 5, "over_the_lowest_form_eV": {"r²SCAN": 0.03}}, {"form": "D", "Pd": {"height_A": 2.57, "neighbours_A": {"Cu": [2.44, 2.48, 2.51, 2.55, 2.55, 2.56, 2.57, 2.65, 2.65, 2.67, 2.77, 2.87]}, "next_atom_beyond_those_A": 3.5, "Voronoi_volume_A3": 12.6, "from_the_nearest_Cu_site_A": 0.32, "Bader_charge_e": -0.38}, "Cu_atom_farthest_off_a_site": {"height_A": 0.98, "neighbours_A": {"Cu": [2.21, 2.21, 2.31, 2.33, 2.51, 2.51, 2.53, 2.65], "Pd": [2.44]}, "next_atom_beyond_those_A": 3.0, "Voronoi_volume_A3": 11.1, "from_the_nearest_Cu_site_A": 1.37}, "Pd_to_that_A": 2.44, "host_atoms_well_off_their_sites": 3, "over_the_lowest_form_eV": {"r²SCAN": 0.28}}, {"form": "E", "Pd": {"height_A": 0.09, "neighbours_A": {"Cu": [2.31, 2.33, 2.42, 2.43, 2.45, 2.56, 2.58, 2.62, 2.62, 2.76]}, "next_atom_beyond_those_A": 3.26, "Voronoi_volume_A3": 11.9, "from_the_nearest_Cu_site_A": 1.23, "Bader_charge_e": -0.45}, "host_atoms_well_off_their_sites": 1, "over_the_lowest_form_eV": {"r²SCAN": 0.78}}], "lowest_form_over_the_lowest_state_of_Pd_here_eV": {"r²SCAN": 1.19, "PBEsol": 1.29, "RPBE": 1.07}, "main_hops": [{"hop": 1, "between_forms": ["D", "D"], "atoms_that_move_A": [["Pd", 2.48], ["Cu", 2.25], ["Cu", 2.25]], "Pd_at_the_top": {"height_A": 2.6, "neighbours_A": {"Cu": [2.38, 2.38, 2.38, 2.4, 2.46, 2.72, 2.72]}, "next_atom_beyond_those_A": 3.09, "Voronoi_volume_A3": 13.7, "Bader_charge_e": -0.31}, "top_over_its_two_ends_eV": {"r²SCAN": [0.48, 0.48]}, "top_over_the_lowest_form_eV": {"r²SCAN": 0.77}}, {"hop": 2, "between_forms": ["E", "one that isn't listed"], "atoms_that_move_A": [["Cu", 1.98], ["Cu", 1.35], ["Pd", 1.22]], "Pd_at_the_top": {"height_A": 0.17, "neighbours_A": {"Cu": [2.32, 2.4, 2.43, 2.44, 2.48, 2.55, 2.63, 2.64, 2.65, 2.83]}, "next_atom_beyond_those_A": 3.06, "Voronoi_volume_A3": 12.3, "Bader_charge_e": -0.42}, "top_over_the_lowest_form_eV": {"r²SCAN": 0.88}}, {"hop": 3, "between_forms": ["one that isn't listed", "one that isn't listed"], "atoms_that_move_A": [["Cu", 2.13], ["Pd", 1.68], ["Cu", 0.91], ["Cu", 0.89]], "Pd_at_the_top": {"height_A": 0.82, "neighbours_A": {"Cu": [2.31, 2.38, 2.38, 2.49, 2.49, 2.53, 2.59, 2.7]}, "next_atom_beyond_those_A": 2.94, "Voronoi_volume_A3": 12.8, "Bader_charge_e": -0.37}, "top_over_the_lowest_form_eV": {"r²SCAN": 0.94}}, {"hop": 4, "between_forms": ["one that isn't listed", "one that isn't listed"], "atoms_that_move_A": [["Cu", 1.86], ["Cu", 1.82], ["Pd", 1.38], ["Cu", 1.35], ["Cu", 1.33], ["Cu", 1.3], ["Cu", 1.2], ["Cu", 0.92], ["Cu", 0.86]], "Pd_at_the_top": {"height_A": 0.16, "neighbours_A": {"Cu": [2.39, 2.4, 2.42, 2.42, 2.56, 2.58, 2.67, 2.68, 2.7, 2.7]}, "next_atom_beyond_those_A": 3.04, "Voronoi_volume_A3": 12.7, "Bader_charge_e": -0.4}, "top_over_the_lowest_form_eV": {"r²SCAN": 0.94}}, {"hop": 5, "between_forms": ["E", "C"], "atoms_that_move_A": [["Cu", 2.15], ["Pd", 1.71], ["Cu", 0.93], ["Cu", 0.92]], "Pd_at_the_top": {"height_A": 0.23, "neighbours_A": {"Cu": [2.27, 2.36, 2.44, 2.44, 2.44]}, "next_atom_beyond_those_A": 2.76, "Voronoi_volume_A3": 12.8, "Bader_charge_e": -0.35}, "top_over_its_two_ends_eV": {"r²SCAN": [0.17, 0.92]}, "top_over_the_lowest_form_eV": {"r²SCAN": 0.96}}], "lowest_route_along_[1-10]": {"hops_in_a_repeat": 4, "repeat_A": {"[1-10]": 2.53, "[11-1]": 0.0}, "highest_hop": 1, "migration_barrier_eV": {"r²SCAN": 0.77, "PBEsol": 0.85, "RPBE": 0.66}}, "lowest_route_along_[11-1]": {"highest_hop": 5, "migration_barrier_eV": {"r²SCAN": 0.96, "PBEsol": 1.0, "RPBE": 0.79}}}], "result": {"in the perfect crystal": {"carried_in_r²SCAN_by": "Pd in place of Cu, with one Cu vacancy", "activation_energy_eV": {"r²SCAN": 2.07, "PBEsol": 2.2, "RPBE": 1.82}}, "along [1-10]": {"carried_in_r²SCAN_by": "Pd in place of Cu, with one Cu vacancy", "activation_energy_eV": {"r²SCAN": 1.35, "PBEsol": 1.45, "RPBE": 1.15}}, "along [11-1]": {"carried_in_r²SCAN_by": "Pd in place of Cu, with one Cu vacancy", "activation_energy_eV": {"r²SCAN": 1.72, "PBEsol": 1.85, "RPBE": 1.46}}, "segregation_energy_eV_negative_if_bound": {"r²SCAN": -0.14, "PBEsol": -0.14, "RPBE": -0.1}, "easiest_top_over_the_lowest_state_in_the_perfect_crystal_eV": {"r²SCAN": 1.2, "PBEsol": 1.31, "RPBE": 1.04}, "easiest_direction_less_the_perfect_crystal_eV": {"r²SCAN": -0.72, "PBEsol": -0.75, "RPBE": -0.68}, "agreement": "The methods agree on the sign. In r²SCAN, PBEsol and RPBE the activation energy is lower along the boundary. They span 0.07 eV, or 9% of the largest.", "with_the_segregation_energy_counted": {"about": "That difference plus the segregation energy is the change in the activation energy of the flux of Pd, while it's dilute and in equilibrium with the perfect crystal. A strongly bound one soon fills its sites, and then gains less.", "easiest_direction_less_the_perfect_crystal_eV": {"r²SCAN": -0.86, "PBEsol": -0.89, "RPBE": -0.78}, "agreement": "The methods agree on the sign. In r²SCAN, PBEsol and RPBE that flux has a lower activation energy along the boundary. They span 0.11 eV, or 12% of the largest."}, "log10_rates": {"about": "The common logarithm of (kT/h) exp(−E/kT), per second, with that activation energy as E. The prefactor is assumed, and entropies and correlation are left out, so it may be off by a few powers of ten.", "at_100_C": {"easiest direction": {"r²SCAN": -5.3, "PBEsol": -6.7, "RPBE": -2.6, "spread": 4.1}, "perfect crystal": {"r²SCAN": -15.1, "PBEsol": -16.8, "RPBE": -11.7, "spread": 5.1}}, "at_400_C": {"easiest direction": {"r²SCAN": 3.0, "PBEsol": 2.3, "RPBE": 4.5, "spread": 2.2}, "perfect crystal": {"r²SCAN": -2.4, "PBEsol": -3.3, "RPBE": -0.5, "spread": 2.8}}}}, "structures": {"of": "Pd in place of Cu, with one Cu vacancy, at the boundary, relaxed in r²SCAN", "cell_A": [[5.0567, 6.1932, 0.0], [-5.0567, 6.1932, 0.0], [0.0, 0.0, 42.5377]], "boundary_at_z_A": 21.27, "symbols": "Cu Cu Cu Cu Cu Cu Cu Cu Cu Cu Cu Cu Cu Cu Cu Cu Cu Cu Cu Cu Cu Cu Cu Cu Cu Cu Cu Cu Cu Cu Cu Cu Cu Cu Cu Cu Cu Cu Cu Cu Cu Cu Cu Cu Cu Cu Cu Cu Cu Cu Cu Cu Cu Cu Cu Cu Cu Cu Cu Cu Cu Cu Cu Cu Cu Cu Cu Cu Cu Cu Cu Cu Cu Cu Cu Cu Cu Cu Cu Cu Cu Cu Cu Cu Cu Cu Cu Cu Cu Cu Cu Cu Cu Cu Cu Cu Cu Cu Cu Cu Cu Cu Cu Cu Cu Cu Cu Cu Cu Cu Cu Cu Cu Cu Cu Cu Cu Cu Cu Cu Cu Cu Cu Cu Cu Cu Cu Cu Cu Cu Cu Cu Cu Cu Cu Cu Cu Cu Cu Cu Cu Cu Cu Cu Cu Cu Cu Cu Cu Cu Cu Cu Cu Cu Cu Cu Cu Cu Cu Cu Cu Cu Cu Cu Cu Cu Cu Cu Cu Cu Cu Cu Cu Cu Cu Cu Cu Cu Cu Cu Cu Cu Cu Cu Cu Cu Cu Cu Cu Cu Cu Cu Cu Cu Cu Cu Cu Cu Cu Cu Cu Cu Cu Cu Cu Cu Cu Cu Cu Cu Cu Cu Cu Cu Cu Cu Cu Cu Cu Cu Cu Cu Cu Cu Cu Cu Cu Cu Cu Cu Pd", "lowest_form_A": [[-1.26, 10.34, 0.87], [-2.53, 6.25, 0.92], [-2.53, 9.82, 40.98], [-1.26, 11.95, 41.42], [-1.26, 8.12, 42.4], [1.26, 4.15, 0.87], [0.0, 0.06, 0.92], [0.0, 3.63, 40.98], [1.26, 5.76, 41.42], [1.26, 1.93, 42.4], [1.26, 10.34, 0.87], [0.0, 6.25, 0.92], [0.0, 9.82, 40.98], [1.26, 11.95, 41.42], [1.26, 8.12, 42.4], [3.79, 10.34, 0.87], [2.53, 6.25, 0.92], [2.53, 9.82, 40.98], [3.79, 11.95, 41.42], [3.79, 8.12, 42.4], [-2.53, 8.52, 2.03], [-1.26, 6.57, 2.96], [-2.52, 10.68, 3.25], [-1.26, 8.71, 4.22], [-2.52, 6.65, 5.04], [-1.26, 10.78, 5.57], [-2.52, 8.74, 6.41], [-1.26, 6.67, 7.17], [-2.52, 10.8, 7.82], [-1.26, 8.75, 8.6], [-2.52, 6.68, 9.34], [-1.26, 10.81, 10.03], [-2.52, 8.75, 10.79], [-1.26, 6.68, 11.52], [-2.52, 10.82, 12.23], [-1.26, 8.75, 12.99], [-2.52, 6.69, 13.71], [-1.26, 10.82, 14.42], [-2.52, 8.76, 15.2], [-1.26, 6.7, 15.89], [-2.52, 10.82, 16.6], [-1.26, 8.76, 17.42], [-2.52, 6.71, 18.06], [-1.26, 10.83, 18.76], [-2.52, 8.81, 19.72], [-1.27, 6.66, 20.19], [-1.23, 10.54, 21.16], [-1.26, 8.28, 22.1], [-2.52, 12.37, 22.21], [-2.53, 10.08, 23.28], [-1.29, 11.98, 24.23], [-1.28, 9.85, 25.47], [-2.53, 11.91, 26.3], [-1.29, 7.78, 26.83], [-2.54, 9.82, 27.67], [-1.26, 11.91, 28.4], [-2.54, 7.78, 29.08], [-1.27, 9.84, 29.84], [-2.53, 11.91, 30.58], [-1.27, 7.78, 31.28], [-2.53, 9.84, 32.03], [-1.27, 11.91, 32.76], [-2.53, 7.78, 33.48], [-1.27, 9.85, 34.23], [-2.53, 11.91, 34.95], [-1.27, 7.79, 35.67], [-2.53, 9.85, 36.44], [-1.27, 11.91, 37.14], [-2.53, 7.79, 37.84], [-1.26, 9.86, 38.67], [-2.53, 11.91, 39.3], [-1.26, 7.8, 40.01], [0.0, 2.33, 2.03], [1.27, 0.38, 2.96], [0.0, 4.49, 3.25], [1.27, 2.52, 4.22], [0.0, 0.46, 5.04], [1.27, 4.59, 5.57], [0.01, 2.55, 6.41], [1.27, 0.48, 7.17], [0.01, 4.61, 7.82], [1.27, 2.55, 8.6], [0.01, 0.49, 9.34], [1.27, 4.62, 10.04], [0.01, 2.56, 10.79], [1.27, 0.49, 11.52], [0.01, 4.62, 12.23], [1.27, 2.56, 12.99], [0.01, 0.5, 13.71], [1.27, 4.62, 14.42], [0.01, 2.56, 15.2], [1.27, 0.5, 15.89], [0.0, 4.63, 16.6], [1.27, 2.57, 17.42], [0.01, 0.52, 18.06], [1.27, 4.64, 18.75], [0.01, 2.61, 19.73], [1.27, 0.46, 20.19], [1.27, 4.34, 21.13], [1.27, 2.1, 22.06], [0.0, 6.18, 22.22], [0.02, 3.85, 23.3], [1.27, 5.8, 24.24], [-0.06, 1.65, 24.49], [1.24, 3.66, 25.49], [-0.01, 5.72, 26.3], [1.24, 1.59, 26.85], [-0.02, 3.64, 27.67], [1.26, 5.71, 28.42], [-0.01, 1.58, 29.08], [1.25, 3.64, 29.85], [-0.01, 5.72, 30.58], [1.26, 1.58, 31.29], [-0.01, 3.65, 32.04], [1.26, 5.72, 32.76], [-0.01, 1.59, 33.48], [1.26, 3.65, 34.23], [-0.0, 5.72, 34.95], [1.26, 1.59, 35.67], [-0.0, 3.66, 36.44], [1.26, 5.72, 37.13], [-0.0, 1.6, 37.84], [1.26, 3.66, 38.67], [-0.0, 5.72, 39.3], [1.26, 1.6, 40.01], [0.0, 8.52, 2.03], [1.27, 6.57, 2.96], [0.0, 10.68, 3.25], [1.27, 8.71, 4.22], [0.0, 6.65, 5.04], [1.27, 10.78, 5.57], [0.01, 8.74, 6.41], [1.27, 6.67, 7.17], [0.01, 10.8, 7.82], [1.27, 8.75, 8.6], [0.01, 6.68, 9.34], [1.27, 10.81, 10.03], [0.01, 8.75, 10.79], [1.27, 6.68, 11.52], [0.01, 10.81, 12.23], [1.27, 8.75, 12.99], [0.01, 6.69, 13.71], [1.27, 10.82, 14.42], [0.01, 8.76, 15.2], [1.27, 6.7, 15.9], [0.01, 10.82, 16.6], [1.27, 8.76, 17.43], [0.0, 6.71, 18.06], [1.27, 10.82, 18.76], [0.0, 8.8, 19.74], [1.27, 6.68, 20.18], [1.27, 10.52, 21.16], [1.26, 8.29, 22.14], [0.06, 12.38, 22.32], [0.02, 10.11, 23.32], [0.0, 7.9, 24.48], [1.25, 9.89, 25.45], [0.03, 11.92, 26.21], [1.25, 7.8, 26.81], [-0.01, 9.84, 27.63], [1.25, 11.91, 28.39], [-0.01, 7.78, 29.05], [1.25, 9.84, 29.83], [-0.0, 11.91, 30.58], [1.26, 7.78, 31.27], [-0.0, 9.84, 32.03], [1.26, 11.91, 32.77], [-0.0, 7.78, 33.48], [1.26, 9.85, 34.23], [-0.0, 11.91, 34.95], [1.26, 7.79, 35.67], [-0.0, 9.85, 36.44], [1.26, 11.91, 37.14], [-0.0, 7.79, 37.84], [1.26, 9.86, 38.67], [-0.0, 11.91, 39.3], [1.26, 7.8, 40.01], [2.53, 8.52, 2.03], [3.8, 6.57, 2.96], [2.53, 10.68, 3.25], [3.8, 8.71, 4.22], [2.53, 6.65, 5.04], [3.8, 10.78, 5.57], [2.53, 8.74, 6.41], [3.8, 6.67, 7.17], [2.53, 10.8, 7.82], [3.8, 8.75, 8.6], [2.53, 6.68, 9.34], [3.8, 10.81, 10.04], [2.54, 8.75, 10.79], [3.8, 6.68, 11.52], [2.53, 10.81, 12.23], [3.8, 8.75, 12.99], [2.54, 6.69, 13.71], [3.8, 10.82, 14.42], [2.54, 8.76, 15.2], [3.8, 6.7, 15.89], [2.54, 10.82, 16.6], [3.8, 8.76, 17.43], [2.54, 6.71, 18.07], [3.8, 10.82, 18.76], [2.54, 8.8, 19.74], [3.82, 6.67, 20.2], [3.79, 10.51, 21.16], [3.8, 8.27, 22.14], [2.51, 12.36, 22.28], [2.51, 10.1, 23.32], [3.84, 11.93, 24.23], [2.51, 7.9, 24.49], [3.78, 9.84, 25.48], [2.49, 11.91, 26.22], [3.79, 7.78, 26.82], [2.51, 9.84, 27.64], [3.77, 11.91, 28.41], [2.52, 7.78, 29.06], [3.78, 9.84, 29.84], [2.52, 11.91, 30.58], [3.78, 7.78, 31.28], [2.52, 9.84, 32.03], [3.79, 11.91, 32.76], [2.52, 7.78, 33.48], [3.79, 9.85, 34.23], [2.52, 11.91, 34.95], [3.79, 7.79, 35.67], [2.52, 9.85, 36.44], [3.79, 11.91, 37.14], [2.53, 7.79, 37.84], [3.79, 9.86, 38.67], [2.53, 11.91, 39.3], [3.79, 7.8, 40.01], [-2.62, 7.78, 24.45]], "top_of_the_easiest_route_A": [[-1.26, 10.34, 0.87], [-2.53, 6.25, 0.92], [-2.53, 9.82, 40.98], [-1.26, 11.95, 41.42], [-1.26, 8.12, 42.4], [1.26, 4.15, 0.87], [0.0, 0.06, 0.92], [0.0, 3.63, 40.98], [1.26, 5.76, 41.42], [1.26, 1.93, 42.4], [1.26, 10.34, 0.87], [0.0, 6.25, 0.92], [0.0, 9.82, 40.98], [1.26, 11.95, 41.42], [1.26, 8.12, 42.4], [3.79, 10.34, 0.87], [2.53, 6.25, 0.92], [2.53, 9.82, 40.98], [3.79, 11.95, 41.42], [3.79, 8.12, 42.4], [-2.53, 8.52, 2.03], [-1.26, 6.56, 2.95], [-2.52, 10.67, 3.25], [-1.26, 8.69, 4.21], [-2.53, 6.63, 5.03], [-1.26, 10.76, 5.57], [-2.53, 8.72, 6.4], [-1.26, 6.64, 7.16], [-2.53, 10.77, 7.81], [-1.27, 8.71, 8.59], [-2.53, 6.64, 9.32], [-1.27, 10.77, 10.02], [-2.53, 8.71, 10.78], [-1.27, 6.64, 11.5], [-2.54, 10.77, 12.22], [-1.27, 8.7, 12.97], [-2.53, 6.64, 13.7], [-1.28, 10.76, 14.4], [-2.55, 8.7, 15.18], [-1.26, 6.63, 15.87], [-2.57, 10.76, 16.58], [-1.29, 8.68, 17.34], [-2.52, 6.62, 18.02], [-1.37, 10.75, 18.68], [-2.56, 8.63, 19.6], [-1.24, 6.62, 20.15], [-1.26, 8.05, 22.42], [-2.58, 12.22, 22.11], [-2.58, 10.02, 23.36], [-1.28, 12.04, 24.16], [-2.55, 7.91, 24.64], [-1.28, 9.94, 25.52], [-2.54, 12.01, 26.28], [-1.27, 7.87, 26.91], [-2.54, 9.92, 27.69], [-1.26, 11.99, 28.43], [-2.53, 7.85, 29.11], [-1.27, 9.91, 29.87], [-2.53, 11.97, 30.6], [-1.26, 7.84, 31.31], [-2.53, 9.9, 32.06], [-1.26, 11.96, 32.78], [-2.53, 7.83, 33.5], [-1.26, 9.89, 34.25], [-2.53, 11.95, 34.97], [-1.26, 7.82, 35.68], [-2.53, 9.88, 36.46], [-1.26, 11.94, 37.15], [-2.53, 7.81, 37.85], [-1.26, 9.87, 38.68], [-2.53, 11.92, 39.31], [-1.26, 7.8, 40.01], [0.0, 2.32, 2.03], [1.27, 0.37, 2.95], [0.0, 4.47, 3.25], [1.27, 2.5, 4.21], [0.0, 0.44, 5.03], [1.26, 4.57, 5.57], [0.0, 2.52, 6.4], [1.26, 0.45, 7.16], [-0.0, 4.58, 7.81], [1.26, 2.52, 8.59], [-0.0, 0.45, 9.32], [1.26, 4.58, 10.02], [-0.0, 2.52, 10.77], [1.26, 0.45, 11.51], [-0.01, 4.58, 12.21], [1.26, 2.51, 12.97], [-0.01, 0.45, 13.7], [1.25, 4.57, 14.4], [-0.0, 2.51, 15.19], [1.26, 0.45, 15.88], [0.01, 4.57, 16.6], [1.24, 2.56, 17.45], [-0.02, 0.44, 18.02], [-0.02, 2.45, 19.7], [1.26, 0.35, 20.12], [1.22, 4.56, 19.89], [1.29, 2.12, 21.95], [0.05, 5.95, 22.06], [0.01, 3.82, 23.28], [1.25, 5.86, 24.17], [0.0, 1.72, 24.55], [1.24, 3.74, 25.5], [-0.01, 5.81, 26.28], [1.26, 1.68, 26.88], [-0.0, 3.73, 27.69], [1.26, 5.79, 28.44], [-0.0, 1.66, 29.11], [1.26, 3.72, 29.87], [-0.0, 5.78, 30.61], [1.26, 1.65, 31.31], [0.0, 3.7, 32.06], [1.26, 5.77, 32.79], [0.0, 1.64, 33.5], [1.26, 3.7, 34.25], [0.0, 5.76, 34.97], [1.26, 1.63, 35.68], [0.0, 3.69, 36.46], [1.27, 5.74, 37.15], [0.0, 1.62, 37.85], [1.27, 3.68, 38.68], [0.0, 5.72, 39.31], [1.27, 1.61, 40.01], [0.0, 8.52, 2.03], [1.27, 6.56, 2.95], [0.0, 10.67, 3.25], [1.27, 8.69, 4.21], [0.0, 6.63, 5.03], [1.26, 10.76, 5.57], [0.0, 8.72, 6.4], [1.26, 6.64, 7.16], [-0.0, 10.77, 7.81], [1.26, 8.71, 8.59], [-0.0, 6.64, 9.32], [1.26, 10.77, 10.02], [-0.0, 8.71, 10.78], [1.26, 6.64, 11.5], [-0.01, 10.77, 12.22], [1.26, 8.71, 12.96], [-0.01, 6.64, 13.68], [1.26, 10.77, 14.41], [-0.01, 8.7, 15.15], [1.25, 6.63, 15.86], [-0.02, 10.75, 16.57], [1.26, 8.68, 17.36], [0.02, 6.62, 18.05], [1.26, 10.75, 18.72], [-0.04, 8.78, 19.53], [1.26, 6.9, 20.2], [1.26, 10.3, 21.14], [1.25, 8.11, 22.42], [0.02, 12.28, 22.14], [0.0, 10.04, 23.35], [1.27, 12.02, 24.18], [-0.0, 7.93, 24.69], [1.27, 9.93, 25.51], [-0.01, 12.0, 26.27], [1.27, 7.87, 26.91], [-0.0, 9.92, 27.69], [1.26, 11.99, 28.42], [-0.0, 7.85, 29.12], [1.26, 9.91, 29.87], [0.0, 11.97, 30.6], [1.27, 7.84, 31.31], [0.0, 9.9, 32.06], [1.26, 11.96, 32.78], [0.0, 7.83, 33.5], [1.26, 9.89, 34.25], [0.0, 11.95, 34.97], [1.27, 7.82, 35.68], [0.0, 9.88, 36.46], [1.27, 11.94, 37.15], [0.0, 7.81, 37.85], [1.27, 9.87, 38.68], [0.0, 11.92, 39.31], [1.27, 7.8, 40.01], [2.53, 8.52, 2.03], [3.79, 6.56, 2.95], [2.53, 10.67, 3.25], [3.8, 8.69, 4.21], [2.53, 6.63, 5.03], [3.79, 10.76, 5.57], [2.53, 8.72, 6.4], [3.79, 6.64, 7.16], [2.53, 10.77, 7.81], [3.79, 8.71, 8.59], [2.53, 6.64, 9.32], [3.79, 10.77, 10.02], [2.53, 8.71, 10.78], [3.79, 6.64, 11.5], [2.52, 10.77, 12.22], [3.79, 8.7, 12.97], [2.52, 6.64, 13.68], [3.79, 10.76, 14.4], [2.52, 8.7, 15.16], [3.77, 6.63, 15.87], [2.54, 10.75, 16.58], [3.79, 8.69, 17.38], [2.48, 6.62, 18.05], [3.88, 10.76, 18.74], [2.57, 8.8, 19.61], [3.75, 6.57, 20.14], [3.83, 10.34, 21.11], [3.78, 8.15, 22.19], [2.51, 12.23, 22.11], [2.55, 10.04, 23.3], [3.81, 12.05, 24.14], [2.54, 7.92, 24.63], [3.8, 9.94, 25.49], [2.54, 12.0, 26.27], [3.8, 7.87, 26.88], [2.53, 9.92, 27.68], [3.79, 11.99, 28.44], [2.53, 7.85, 29.11], [3.79, 9.91, 29.87], [2.53, 11.97, 30.6], [3.79, 7.84, 31.31], [2.53, 9.9, 32.06], [3.79, 11.96, 32.79], [2.53, 7.83, 33.5], [3.79, 9.89, 34.25], [2.53, 11.95, 34.97], [3.79, 7.82, 35.68], [2.53, 9.88, 36.46], [3.79, 11.94, 37.15], [2.53, 7.81, 37.85], [3.79, 9.87, 38.68], [2.53, 11.92, 39.31], [3.8, 7.8, 40.01], [-1.37, 10.27, 21.14]]}, "notes_on_the_results": {"doubts": ["For Pd as an interstitial, or on a site beside an interstitial Cu atom, at the boundary: in its lowest form the two sides have sheared by 0.6 Å, which one defect couldn't do to a wide boundary, so its energy depends on the cell's coverage.", "For Pd as an interstitial, or on a site beside an interstitial Cu atom, at the boundary: its highest hop along [1-10] moves 3 atoms at once, by 7.0 Å in all, in a cell only 8.0 Å wide, so its barrier may depend on that width."]}, "run_times": ["search for forms and paths on the learned potential PET-MAD, 21 runs (107 to 233 atoms): 3 to 4,101 s each on 8 vCPUs (AMD EPYC, Intel Xeon).", "search for forms and paths on the learned potential PET-MAD, 2 runs (231 to 233 atoms): 2,723 to 9,347 s each on 16 vCPUs (Intel Xeon).", "force constants on the learned potential PET-MAD, from which DFT's optimiser starts, 39 runs (231 to 233 atoms): 85 to 421 s each on 8 vCPUs (AMD EPYC, Intel Xeon).", "r²SCAN relaxations of forms, paths and saddles in the DFT code, 45 runs (231 to 233 atoms): 15 to 132 s each on one H100.", "r²SCAN single point, with a search for lower electronic states, in the DFT code, 33 runs (107 to 233 atoms): 32 to 144 s each on one H100.", "PBEsol stresses of the perfect crystal, for its lattice, in the DFT code (1 atoms): 4 s on 16 vCPUs (AMD EPYC).", "PBEsol single point, with a search for lower electronic states, in the DFT code, 13 runs (231 to 233 atoms): 45 to 53 s each on one H100.", "RPBE stresses of the perfect crystal, for its lattice, in the DFT code (1 atoms): 5 s on 16 vCPUs (AMD EPYC).", "RPBE single point, with a search for lower electronic states, in the DFT code, 13 runs (231 to 233 atoms): 46 to 58 s each on one H100.", "r²SCAN single point, with a search for lower electronic states, in the DFT code (232 atoms): 110 s on one H200.", "PBEsol single point, with a search for lower electronic states, in the DFT code (232 atoms): 45 s on one H200.", "RPBE single point, with a search for lower electronic states, in the DFT code (232 atoms): 41 s on one H200.", "r²SCAN relaxations of forms, paths and saddles in the DFT code, 8 runs (107 to 108 atoms): 165 to 440 s each on 8 vCPUs (AMD EPYC, AMD EPYC 9755).", "PBEsol single point, with a search for lower electronic states, in the DFT code, 5 runs (107 to 108 atoms): 311 to 649 s each on 8 vCPUs (AMD EPYC, AMD EPYC 9755).", "RPBE single point, with a search for lower electronic states, in the DFT code, 5 runs (107 to 108 atoms): 339 to 712 s each on 8 vCPUs (AMD EPYC, AMD EPYC 9755).", "r²SCAN single point, with a search for lower electronic states, in the DFT code (108 atoms): 371 s on 16 vCPUs (AMD EPYC)."]}